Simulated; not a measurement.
{"formula": "CsTlIrF6", "space_group": "P312", "property": "relaxed structure and formation energy", "method": {"name": "r²SCAN", "program": "Our DFT code, and our DFT code for spin–orbit coupling, in r²SCAN's locally collinear form", "known_error": "On oxides and halides in our tests, it missed measured formation enthalpies by 0.07 eV per atom and volumes by 1% on average. Its competing phases and elements may have used any of our builds. Put on one zero, their energies agreed within 0.13 meV per atom in nine of ten, but about one magnetic run in fifty ended in another state."}, "notes": ["A learned potential took the relaxation's first steps, and DFT finished it. No distortion of lower symmetry was looked for, except any that an order of spins or orbitals brings, so the crystal may be unstable against one.", "The values with spin–orbit coupling rest on a further run, with no atom moved and the spins started along c. All the others leave it out. In our tests on six compounds, our DFT code and VASP differed by 0.01 eV per atom on average in the coupling's effect on the formation energy.", "The hull is built from a list of measured and predicted phases of these elements, in the same method. Most of those were relaxed by a learned potential and then loosely by DFT, which in a few left the potential's cell as it was.", "In our tests the cohesive energies of 22 transition metals missed by 0.4 eV per atom on average, and a compound carries its elements' errors in proportion.", "Without spin–orbit coupling, which lowers free atoms of Tl, Pb, Bi and Po, the cohesive energy is too high.", "The formation energy is relative to bcc Cs, hcp Tl, fcc Ir and F₂ molecules.", "Our list of phases has no other structure of this formula, so none was compared.", "Its gap is called direct or indirect in the zone of the magnetic cell, which is twice as large as the crystal's primitive cell and folds its bands.", "Its two gaps alone don't show whether spin–orbit coupling has inverted the bands.", "The magnetic orders were compared without spin–orbit coupling, which is strong on Ir, and can change which is lowest.", "r²SCAN can choose the wrong magnetic order, or give one to a crystal that really has none."], "caution": "Some of these results are doubtful; see the notes after them.", "structure": {"cell": {"a": 6.497, "c": 5.65}, "sites": [["Cs", "1a", 0, 0, 0], ["Tl", "1d", "1/3", "2/3", 0.5], ["Ir", "1f", "2/3", "1/3", 0.5], ["F", "6l", 0.4201, 0.0871, 0.697]], "relaxed_in": "r²SCAN", "before_relaxation": {"source": "a calculated one from the Alexandria database", "space_group": "P312", "cell": {"a": 6.588, "c": 5.574}, "sites": [["Cs", "1a", 0, 0, 0], ["Tl", "1d", "1/3", "2/3", 0.5], ["Ir", "1f", "2/3", "1/3", 0.5], ["F", "6l", 0.4181, 0.0845, 0.6984]]}}, "values": {"formation_energy_eV_per_atom": -2.113, "energy_above_hull_meV_per_atom": 59, "cohesive_energy_eV_per_atom": 3.8, "band_gap_eV": 0.46, "gap_is_direct": true, "least_direct_gap_eV": 0.46, "density_g_per_cm3": 5.17, "volume_Å3_per_atom": 22.95, "magnetic_order": "antiferromagnetic", "kind_of_order_is_decided_in_this_method": false, "net_moment_μB_per_formula_unit": 0.0, "formation_energy_with_spin_orbit_eV_per_atom": -2.131, "band_gap_with_spin_orbit_eV": 0.69, "dimensions_of_bonding": 3, "is_polar": false, "nearest_neighbours_Å": {"Ir–F": 1.95, "Tl–F": 2.73, "Cs–F": 3.03}, "neighbours": {"Cs": "6 F at 3.03 Å [CsF₆ octahedron, angles 77 to 103°]", "Tl": "6 F at 2.73 Å", "Ir": "6 F at 1.95 Å [IrF₆ octahedron]", "F": "1 Ir at 1.95 Å, 1 Tl at 2.73 Å and 1 Cs at 3.03 Å"}, "shortest_distances_of_other_pairs_Å": {"Tl–Ir": 3.75}, "lowest_mixture_of_other_formulas": [{"formula": "Cs2IrF6", "space_group": "P-3m1", "share_of_atoms": 0.5, "formation_energy_eV_per_atom": -2.447, "structure_is_from": "the Materials Project"}, {"formula": "Tl2IrF6", "space_group": "P-3m1", "share_of_atoms": 0.5, "formation_energy_eV_per_atom": -1.897, "structure_is_from": "OQMD"}], "energy_above_that_mixture_meV_per_atom": 59}, "notes_on_the_results": {"notes": ["Through its 6 F, Tl shares edges with 3 Ir. Through its 6 F, Ir shares edges with 3 Tl. That count leaves out Cs.", "The magnetic order is undecided, since the lowest states are too close to rank with confidence.", "Without a U, the gap in r²SCAN of a compound with moments on an open d shell can be several times too narrow.", "Spin–orbit coupling takes its largest spin moment from 0.52 to 0.08 μB.", "The two runs' gaps are 0.69 eV with the coupling and 0.49 eV without it. The gap with the coupling is given as it stands, so its difference from the ground state's own gap includes the change of PAW data.", "With spin–orbit coupling, Ir's spin density can point many ways within each atom, and r²SCAN has no unique form for that. The run with it takes the locally collinear form, which follows the spin's direction at each point. The gap and Ir's spin can depend strongly on that choice, and on the code. The projected form, which is our DFT code's default and takes only the spin along one axis, tends to give narrower gaps, and the multicollinear form wider ones. None is known to be the most accurate. We haven't tested this form's energies or densities of states against another code."]}, "run_times": {"relaxation_and_ground_state": ["The learned potential PET-MAD, first guess at the structure, which DFT may not use (9 atoms): 15 s on 4 vCPUs (Intel Xeon).", "Our DFT code, r²SCAN single point, 6 runs: from 13 s (9 atoms, 80 k-points, light settings) to 95 s (9 atoms, 288 k-points, spin-polarised) on 4 vCPUs (Intel Xeon), summing to 3.8 min.", "Our DFT code, r²SCAN single point, 2 runs (18 atoms, spin-polarised, light settings): 8 s (40 k-points) and 17 s (48 k-points) on 16 vCPUs.", "Our DFT code, r²SCAN relaxation, 4 runs (spin-polarised): from 11 s (9 atoms, 252 k-points, 2 steps) to 21 s (9 atoms, 288 k-points, 2 steps) on 16 vCPUs (Intel Xeon), summing to 65 s.", "Our DFT code, r²SCAN single point with band energies, 2 runs (18 atoms, 144 k-points, spin-polarised): 32 s (bands at 17 k-points) and 43 s (bands at 69 k-points) on 16 vCPUs (Intel Xeon).", "Our DFT code, r²SCAN single point with band energies (18 atoms, 48 k-points, bands at 14 k-points, spin-polarised): 20 s on 16 vCPUs (Intel Xeon).", "Our DFT code, r²SCAN+SOC single point with band energies (18 atoms, 48 k-points, bands at 14 k-points, with a search for the band edges over many further k-points): 33 s on 16 vCPUs (Intel Xeon).", "Together these used 74 vCPU-minutes."]}}